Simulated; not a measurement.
{"formula": "Na2SrBr4", "space_group": "Imma", "property": "orbital make-up of the electronic states", "method": {"name": "r²SCAN+rVV10, with Löwdin's projections of the states", "program": "our DFT code", "known_error": "In our tests on 61 crystals, our DFT code and VASP agreed within 0.05 eV on a centre and 1 point on a share nine times in ten, but another choice of orbitals often changes a share by 10 to 60% of itself, and typically moves a centre by 0.1 eV, or by 0.3 for an early metal's d and 0.7 for a metal's p."}, "notes": ["Our DFT code projects the states on free atoms' orbitals, made orthogonal by Löwdin's method, and our own script averages over energy, so counts and shares are approximate.", "A shell's centre is the mean energy of the middle 80% of its filled states, over all its element's atoms, and its marks are the means around their 10% and 90% points. Its count includes its share of the bonds, so a formally empty shell has one too.", "Energies are from the valence-band top, and states are counted down to −17 eV. A shell may have gaps between its marks, so its centre is a mean and needn't be a level. Weight in a distant band can pull a mark far out, and the centre too.", "The shares of the highest filled and the lowest empty state are means over any states that are degenerate with them. Those within 0.3 eV can differ, since a flatter band nearby can outweigh that state.", "The empty d shell of Sr is projected on for the shares, and not for the counts.", "The d shell of Sr is wide enough to take in part of the neighbours' states, so its weight in the filled states can be too high.", "These states are calculated without spin–orbit coupling, which would split Br 4p.", "The remaining notes are on the crystal's structure and ground state.", "The gap of a halide in r²SCAN+rVV10 is typically 25 to 35% too narrow, by our tests."], "caution": "Some of these results are doubtful; see the notes after them.", "structure": {"cell": {"a": 8.527, "b": 9.01, "c": 12.147}, "sites": [["Na", "4c", 0.25, 0.25, 0.25], ["Na", "4e", 0, 0.25, 0.6418], ["Sr", "4a", 0, 0, 0], ["Br", "8h", 0, 0.0233, 0.2473], ["Br", "8i", 0.2403, 0.25, 0.0039]], "relaxed_in": "r²SCAN+rVV10", "starting_structure": "a calculated one from the Alexandria database"}, "values": {"filled_shells": {"Br 4p": {"electrons_per_atom": 5.8, "centre_eV": -0.9, "lower_mark_eV": -1.7, "upper_mark_eV": -0.3}}, "shares_within_0.3_eV_of_the_valence_band_top_percent": {"Br 4p": 99, "Sr 4d": 1, "the rest": 1}, "shares_within_0.3_eV_of_the_conduction_band_bottom_percent": {"Br 4p": 2, "Sr 4d": 1, "the rest": 97}, "shares_of_the_highest_filled_state_percent": {"Br 4p": 100}, "shares_of_the_lowest_empty_state_percent": {"the rest": 99}}, "ground_state": {"method": "r²SCAN+rVV10", "program": "our DFT code", "energy_above_hull_meV_per_atom": 57, "magnetic_order": "none"}, "notes_on_the_results": {"notes": ["The rest of the states lies in shells that aren't named, such as most elements' outer s, or in no orbital, as between the atoms. At the conduction-band bottom it is so large that the named shells are a poor description. Most metals' empty p shells aren't projected on, so their neighbours' counts and shares take in part of that weight."]}, "run_times": {"this_property": ["Our DFT code, r²SCAN+rVV10 single point with density of states, 2 runs (14 atoms, 4×4×4 k-mesh, 9×9×9 k-mesh for the density of states): 48 to 57 s each on 16 vCPUs (Intel Xeon).", "Of these, the runs added for the analysis of the shells (methods run: r²SCAN+rVV10) used 15 vCPU-minutes.", "Of these, the runs added for the analysis of the band edges (methods run: r²SCAN+rVV10) used 13 vCPU-minutes.", "A calculation may also rest on runs that weren't added for it."]}}